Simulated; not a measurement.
{"formula": "TlCuHfS3", "space_group": "Cmcm", "property": "band gap under pressure", "method": {"name": "r²SCAN, from cells of slightly less and more volume with the shape and atoms relaxed, at 0 K", "program": "our DFT code", "known_error": "In our tests of r²SCAN on nine mostly stiff crystals without moments, the gap's dE/d ln V was on average 1.0 eV from the measured one and its dE/dP 7 meV per GPa, though a soft crystal's error per GPa can be many times that."}, "notes": ["The slopes leave out spin–orbit coupling, which can change them.", "The remaining notes are on the crystal's structure and ground state.", "r²SCAN puts Cu's and Ag's filled d levels too high, so such a compound's gap is typically 0.6 to 1.1 eV too narrow, and can close."], "caution": "Some of these results are doubtful; see the notes after them.", "values": {"gap_slope_with_pressure_meV_per_GPa": 2.6, "gap_slope_with_log_volume_eV": -0.12, "least_direct_gap_slope_with_log_volume_eV": -0.07, "hydrostatic_bulk_modulus_GPa": 44.4}, "structure": {"cell": {"a": 3.704, "b": 14.248, "c": 9.76}, "sites": [["Tl", "4c", 0, 0.2578, 0.25], ["Cu", "4c", 0, 0.5398, 0.25], ["Hf", "4a", 0, 0, 0], ["S", "4c", 0, 0.9409, 0.25], ["S", "8f", 0, 0.3795, 0.5486]], "relaxed_in": "r²SCAN", "starting_structure": "a calculated one from the Materials Project"}, "ground_state": {"method": "r²SCAN", "program": "our DFT code", "energy_above_hull_meV_per_atom": 0, "band_gap_eV": 1.05, "band_gap_with_spin_orbit_eV": 1.04, "magnetic_order": "none"}, "repeats": [{"of": "a calculation under pressure", "report": ["This is VASP's calculation of the response to pressure, in r²SCAN, after the crystal was relaxed again.", "Under pressure: with 2% less and more volume (steps of 0.02 in ln V), and the shape and atoms relaxed, the pressure changes by +0.94 and −0.84 GPa, which is a bulk modulus of 44.6 GPa.", "The r²SCAN gap changes by +2 meV when squeezed and by +1 meV when stretched, so dE/d ln V is −0.04 eV and dE/dP is 1.0 meV per GPa.", "The least direct gap changes by +2 meV when squeezed and by +2 meV when stretched, so its dE/d ln V is 0.00 eV and its dE/dP is −0.1 meV per GPa.", "To allow for noise, this repeat takes a kink 1.5 times as large as a first run would. It may leave a strained cell's shape less fully relaxed, and doesn't refine its search for the band edges."], "run_times": {"this_calculation": ["The learned potential PET-OMat, finite-difference Hessian to precondition DFT's relaxation, 4 runs (12 atoms): 8 to 12 s each on 4 vCPUs (AMD EPYC), summing to 41 s."]}}], "notes_on_the_results": {"notes": ["With 2% less and more volume (steps of 0.02 in ln V), and the shape and atoms relaxed, the pressure changes by +0.93 and −0.85 GPa, which is a bulk modulus of 44.4 GPa. Each 1% of volume changes a by 0.22%, b by 0.61% and c by 0.18%.", "The r²SCAN gap changes by +2 meV when squeezed and by −2 meV when stretched, so dE/d ln V is −0.12 eV and dE/dP is 2.6 meV per GPa.", "The least direct gap changes by +1 meV when squeezed and by −2 meV when stretched, so its dE/d ln V is −0.07 eV and its dE/dP is 1.5 meV per GPa.", "A slope of under 1 eV in the volume is within the method's error, so even its sign is unsure."]}, "run_times": {"this_property": ["Our DFT code, r²SCAN relaxation in a fixed cell, 6 runs (12 atoms, 144 k-points): from 7 s (1 step) to 19 s (4 steps) on 16 vCPUs (AMD EPYC), summing to 75 s.", "Our DFT code, r²SCAN single point with band energies, 3 runs (12 atoms, 48 k-points, bands at 26 k-points): 18 to 20 s each on 4 vCPUs (AMD EPYC), summing to 57 s.", "Together these used 24 vCPU-minutes."]}}